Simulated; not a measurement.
{"formula": "Y2Ni15Ir2", "space_group": "R-3m", "property": "electric field gradients and quadrupole couplings", "method": {"name": "r²SCAN", "program": "our DFT code", "known_error": "These runs use our DFT code's usual PAW data, as the ground state did."}, "notes": ["The gradients are for atoms at rest. Vzz is the tensor's principal value of largest size. A coupling is the size of eQVzz/h, for the isotope's tabulated quadrupole moment Q (Stone, IAEA, INDC(NDS)-0833, 2021). A site's number counts its element's sites in the structure's order.", "Spin–orbit coupling is left out, which can move the gradients at and beside Ir. In our tests it moved some heavy elements' by next to nothing, and Bi's in Bi₂Se₃ by over half.", "The gradients are those of the magnetic state, whose order, uneven filling of the orbitals or slight distortion can give a site a gradient or an asymmetry that the structure's symmetry forbids. Where it makes a site's atoms differ, the largest is given. An NQR line leaves out the hyperfine field of that order, which would split it.", "The remaining notes are on the crystal's structure and ground state.", "r²SCAN can give a metal moments that are too large, or that the real one lacks, and can choose the wrong order."], "caution": "Some of these results are doubtful; see the notes after them.", "structure": {"cell": {"a": 8.288, "c": 12.148}, "sites": [["Y", "6c", 0, 0, 0.344], ["Ni", "9d", 0.5, 0, 0.5], ["Ni", "18f", 0.295, 0, 0], ["Ni", "18h", 0.1657, 0.8343, 0.4894], ["Ir", "6c", 0, 0, 0.1029]], "relaxed_in": "r²SCAN", "starting_structure": "a calculated one from the Alexandria database"}, "values": {"sites": {"Y": {"Vzz_1e21_V_per_m2": -0.21, "asymmetry": 0.0}, "Ni1": {"Vzz_1e21_V_per_m2": -0.57, "asymmetry": 0.24, "isotope": "61Ni", "quadrupole_coupling_size_MHz": 2.23, "highest_NQR_line_MHz": 1.12}, "Ni2": {"Vzz_1e21_V_per_m2": -1.95, "asymmetry": 0.75, "isotope": "61Ni", "quadrupole_coupling_size_MHz": 7.65, "highest_NQR_line_MHz": 4.17}, "Ni3": {"Vzz_1e21_V_per_m2": 1.33, "asymmetry": 0.82, "isotope": "61Ni", "quadrupole_coupling_size_MHz": 5.21, "highest_NQR_line_MHz": 2.88}, "Ir": {"Vzz_1e21_V_per_m2": 7.0, "asymmetry": 0.0, "Vzz_axis": "along c (towards a neighbouring Ir)", "isotope": "191Ir", "quadrupole_coupling_size_MHz": 138, "highest_NQR_line_MHz": 69.1}}}, "ground_state": {"method": "r²SCAN", "program": "our DFT code", "energy_above_hull_meV_per_atom": 43, "magnetic_order": "ferromagnetic"}, "notes_on_the_results": {"notes": ["By Löwdin's projections in our DFT code, Ir's d orbitals hold 8.08 electrons, and dxy + dx²−y² − (dxz + dyz)/2 − dz² is +0.03, with z along the axis of Vzz. These counts move charge from anions to cations, so they compare only between sites with like neighbours, and to about 0.03 electron. A positive imbalance makes Vzz more positive, but uneven p orbitals, which aren't counted, often outweigh it.", "The gradient at Ir is less sure than the known error says.", "The gradient at Ni1, Ni2 and Ni3 is less sure than the known error says. In our repeats of gradients over 0.3 × 10²¹ V/m² that passed our other checks, our DFT code's and VASP's sizes differed by over a quarter at 17 of 48 sites of Ni, against 4% of the sites of most other elements.", "At Y, Ni1, Ni2 and Ni3, a coarser mesh of k-points may change the gradient by up to a quarter, or by 0.04 × 10²¹ V/m² where it is small.", "Where the asymmetry is near 1, Vzz's sign and axis say little."]}, "run_times": {"this_property": ["Our DFT code, r²SCAN single point with electric field gradients (19 atoms, 864 k-points, spin-polarised): 4.2 min on 16 vCPUs (Intel Xeon).", "Our DFT code, r²SCAN single point with electric field gradients on a coarser k-mesh as a check (19 atoms, 400 k-points, spin-polarised): 87 s on 16 vCPUs (Intel Xeon).", "Our DFT code, r²SCAN single point (19 atoms, 400 k-points, spin-polarised): 1.9 min on 16 vCPUs (Intel Xeon).", "Together these used 2.0 vCPU-hours."]}}